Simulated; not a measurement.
{"formula": "C14H20Cl2N4O4", "space_group": "P-1", "property": "electric field gradients and quadrupole couplings", "method": {"name": "r²SCAN+rVV10", "program": "dft", "known_error": "In our tests on 74 crystals, 83 quadrupole couplings of various elements lay typically 10% from the measured ones, and within 25% four times in five, though small ones can be far off."}, "notes": ["The gradients are for atoms at rest. Vzz is the tensor's principal value of largest size. A coupling is the size of eQVzz/h, for the isotope's tabulated quadrupole moment Q (Stone, IAEA, INDC(NDS)-0833, 2021). A site's number counts its element's sites in the structure's order.", "Our tests had no ²H, and no ¹⁴N in a molecule. Where water or a CH₃, NH₃ or NH₄ group turns, a measured coupling is an average, and can be far smaller.", "The remaining notes are on the crystal's structure and ground state.", "In a crystal of molecules, the gap in r²SCAN+rVV10 was typically 35 to 45% narrower than by G₀W₀ in our tests."], "caution": "Some of these results are doubtful; see the notes after them.", "values": {"sites": {"C1": {"Vzz_1e21_V_per_m2": 3.49, "asymmetry": 0.59}, "C2": {"Vzz_1e21_V_per_m2": 2.96, "asymmetry": 0.2}, "C3": {"Vzz_1e21_V_per_m2": 2.17, "asymmetry": 0.91}, "C4": {"Vzz_1e21_V_per_m2": 3.29, "asymmetry": 0.08}, "C5": {"Vzz_1e21_V_per_m2": 3.14, "asymmetry": 0.16}, "C6": {"Vzz_1e21_V_per_m2": 2.93, "asymmetry": 0.18}, "C7": {"Vzz_1e21_V_per_m2": 3.11, "asymmetry": 0.84}, "H1": {"Vzz_1e21_V_per_m2": 2.5, "asymmetry": 0.08, "isotope": "2H", "quadrupole_coupling_size_MHz": 0.173, "highest_NQR_line_MHz": 0.133}, "H2": {"Vzz_1e21_V_per_m2": 2.84, "asymmetry": 0.06, "isotope": "2H", "quadrupole_coupling_size_MHz": 0.196, "highest_NQR_line_MHz": 0.15}, "H3": {"Vzz_1e21_V_per_m2": 2.72, "asymmetry": 0.07, "isotope": "2H", "quadrupole_coupling_size_MHz": 0.188, "highest_NQR_line_MHz": 0.144}, "H4": {"Vzz_1e21_V_per_m2": 2.74, "asymmetry": 0.06, "isotope": "2H", "quadrupole_coupling_size_MHz": 0.19, "highest_NQR_line_MHz": 0.145}, "H5": {"Vzz_1e21_V_per_m2": 2.72, "asymmetry": 0.07, "isotope": "2H", "quadrupole_coupling_size_MHz": 0.188, "highest_NQR_line_MHz": 0.144}, "H6": {"Vzz_1e21_V_per_m2": 2.49, "asymmetry": 0.23, "isotope": "2H", "quadrupole_coupling_size_MHz": 0.172, "highest_NQR_line_MHz": 0.139}, "H7": {"Vzz_1e21_V_per_m2": 2.71, "asymmetry": 0.07, "isotope": "2H", "quadrupole_coupling_size_MHz": 0.187, "highest_NQR_line_MHz": 0.144}, "H8": {"Vzz_1e21_V_per_m2": 2.77, "asymmetry": 0.08, "isotope": "2H", "quadrupole_coupling_size_MHz": 0.192, "highest_NQR_line_MHz": 0.148}, "H9": {"Vzz_1e21_V_per_m2": 2.78, "asymmetry": 0.06, "isotope": "2H", "quadrupole_coupling_size_MHz": 0.192, "highest_NQR_line_MHz": 0.147}, "H10": {"Vzz_1e21_V_per_m2": 2.88, "asymmetry": 0.06, "isotope": "2H", "quadrupole_coupling_size_MHz": 0.199, "highest_NQR_line_MHz": 0.152}, "O1": {"Vzz_1e21_V_per_m2": -12.6, "asymmetry": 0.61, "isotope": "17O", "quadrupole_coupling_size_MHz": 7.81, "highest_NQR_line_MHz": 2.2}, "O2": {"Vzz_1e21_V_per_m2": 20.6, "asymmetry": 0.46, "isotope": "17O", "quadrupole_coupling_size_MHz": 12.7, "highest_NQR_line_MHz": 3.68}, "N1": {"Vzz_1e21_V_per_m2": -7.42, "asymmetry": 0.1, "isotope": "14N", "quadrupole_coupling_size_MHz": 3.67, "highest_NQR_line_MHz": 2.85}, "N2": {"Vzz_1e21_V_per_m2": -10.1, "asymmetry": 0.67, "isotope": "14N", "quadrupole_coupling_size_MHz": 4.99, "highest_NQR_line_MHz": 4.58}, "Cl": {"Vzz_1e21_V_per_m2": 33.6, "asymmetry": 0.22, "Vzz_axis": "towards a neighbouring C", "isotope": "35Cl", "quadrupole_coupling_size_MHz": 66.4, "highest_NQR_line_MHz": 33.5}}}, "structure": {"cell": {"a": 6.106, "b": 7.533, "c": 10.251, "alpha": 100.26, "beta": 89.11, "gamma": 115.36}, "sites": [["C", "2i", 0.0181, 0.4853, 0.3267], ["C", "2i", 0.0867, 0.3547, 0.9844], ["C", "2i", 0.1489, 0.6961, 0.0658], ["C", "2i", 0.2091, 0.3159, 0.6389], ["C", "2i", 0.2046, 0.8153, 0.4664], ["C", "2i", 0.2334, 0.548, 0.0482], ["C", "2i", 0.298, 0.8991, 0.1376], ["H", "2i", 0.1455, 0.623, 0.7356], ["H", "2i", 0.1523, 0.2406, 0.9746], ["H", "2i", 0.1591, 0.1798, 0.679], ["H", "2i", 0.1367, 0.8576, 0.5603], ["H", "2i", 0.2932, 0.3036, 0.5449], ["H", "2i", 0.2702, 0.2811, 0.2729], ["H", "2i", 0.284, 0.9454, 0.4184], ["H", "2i", 0.3391, 0.4425, 0.7092], ["H", "2i", 0.3415, 0.765, 0.4853], ["H", "2i", 0.4131, 0.5832, 0.0885], ["O", "2i", 0.1957, 0.4505, 0.3437], ["O", "2i", 0.3683, 0.2048, 0.244], ["N", "2i", 0.0057, 0.6542, 0.3818], ["N", "2i", 0.2062, 0.0209, 0.1794], ["Cl", "2i", 0.3913, 0.0306, 0.8344]], "relaxed_in": "r²SCAN+rVV10", "starting_structure": "a measured one from the Crystallography Open Database"}, "ground_state": {"method": "r²SCAN+rVV10", "program": "dft", "energy_above_hull_meV_per_atom": 317, "magnetic_order": "none"}, "notes_on_the_results": {"notes": ["By Löwdin's projections, Cl's p orbital along the axis of Vzz holds 1.30 electrons, and the two across it 1.92 each on average. These counts move charge from anions to cations, so they compare only between sites with like neighbours, and to about 0.03 electron. In our tests such counts followed large changes of a gradient, but not always those of about 10%.", "Where the asymmetry is near 1, Vzz's sign and axis say little.", "The remaining notes are on the crystal's structure and ground state.", "Its volume ends 8% smaller than in the measured structure from which it began. The calculation leaves out thermal and zero-point expansion."]}, "run_times": {"this_property": ["r²SCAN+rVV10 single point with electric field gradients (44 atoms, 100 k-points): 16 s on 16 vCPUs (AMD EPYC).", "r²SCAN+rVV10 single point (44 atoms, 100 k-points): 27 s on 16 vCPUs (AMD EPYC).", "Together these used 11 vCPU-minutes."]}}